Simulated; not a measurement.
{"film": "amorphous In–Ga–Zn oxide (In:Ga:Zn = 3:2:1)", "defect": "an oxygen vacancy", "series": "Oxygen vacancies in amorphous In–Ga–Zn oxide (In:Ga:Zn = 3:2:1), from site to site", "method": "Plane-wave PAW DFT in our DFT code, at the one k-point (¼, ¼, ¼) and at the film's own fixed lattice. r²SCAN found the structures, with the middle of a smooth cutoff at 330 eV in the searches and then at 540 eV. HSE06, DD-PBE0 and HISS are single points at those structures, at 510 eV. DD-PBE0 has 1/ε∞ = 0.267 of exact exchange, by the film's calculated ε∞, and HISS is a double range-separated hybrid. An even number of electrons was relaxed without spin, and then tested for a lower magnetic state in r²SCAN, but in the hybrids only at saddles with a narrow gap. \"HSE06, relaxed\" is no single point, but has each structure converged again in HSE06. At each charge DFT relaxed starting structures about the site, and for a full shell that stayed there a learned potential proposed more. The lowest form at the site was taken, which needn't be the lowest in the cell. Where hops were searched, it then settled, step by step, into any lower minimum that it reaches with its electrons kept, either over less than 0.2 eV or, if that minimum is no hop away, by a way no higher than its lowest hop. Values are for the settled form unless they say otherwise. A vacancy lies at that O site of the perfect film which is left over when all O are matched to those by the least movement, so it can move while trapped electrons stay on some of the same metals. An ionised one often settles at another site, and its main level then includes that move. Annealing, which wasn't done, would let an ionised one find lower sites and the glass close up further about it, and so raise its levels. A formation energy has the Fermi level at the conduction edge, counts O from ½O₂ and H from ½H₂ at rest, and has Kumagai and Oba's correction for a charge's images. A level (q/q′) is the Fermi level at which those charges tie. Levels are counted from the same method's conduction edge in the perfect cell, with its atoms at rest, so a negative one is in the gap and a positive one in the band. That edge is at Γ, from a 2×2×2 mesh. Electrons that spread over more than a quarter of the atoms are the band's, and give no value. Atoms' shares and charges, lengths and harmonic wavenumbers are r²SCAN's. A free energy adds the ideal gas and three modes for each atom that comes or goes, and no other change in the film's vibrations or edges. To see whether the glass itself had relaxed, each full shell's form was undone, with any missing O put back in the best of up to 25 holes. A form one hop away wasn't, and may include such a gain. It's the end of one of the lowest few hops, and others may end lower. In, Ga and Zn count as bonded to O within 2.65, 2.35 and 2.5 Å, and to H within 2.45, 2.2 and 2.25. A bond to O is broken or made if it passes that by 0.15 Å on both sides. Coordinates are in Å from the O, the vacant site, the H or the middle of two H.", "film's_making": "The film is modelled by 8 cubic, periodic and stoichiometric cells of 174 atoms, with no surface and no hydrogen of their own. A learned potential cooled each from a melt, at 10 K/ps from 1,900 to 700 K, at no pressure. r²SCAN relaxed the cells to zero pressure, though a cube keeps a shear stress of about 1 GPa, and aged them: it put a vacancy (neutral, and +2) or a proton at each O, or a hydride beside each metal atom, relaxed, undid that and relaxed again, and kept any form that was over 0.04 eV lower with no O–O or metal–metal bond. A wider search can still find lower ones. A sputtered or ALD film isn't made so, and its structure may differ.", "known_errors": "At 34 sites r²SCAN's search was repeated with twice the effort and another seed. Of their 60 forms, 49 kept their energy within 0.05 eV. Seven came out lower, by up to 0.4 eV (about 30% of r²SCAN's gap), and four higher, by up to 0.75. Forms in five compositions were relaxed again in cells eight times as large, in r²SCAN at the lower cutoff and with no new search. Some bare vacancies then gave their electrons to the band, and fell by 0.4 to 1.5 eV (30% of r²SCAN's gap or more), so the small cell can hold forms that a film wouldn't. They were all three neutral ones whose filled level lay within 0.3 eV of the conduction edge, three of 13 from there to 0.7, and seven of nine at +1 within 0.6, but none of 13 deeper forms. With electrons kept at the defect, 39 levels moved by 0.05 eV (root mean square; 4% of that gap), and 81 formation energies by 0.06, but 20 others, in which more than five atoms move over 0.5 Å, by 0.18 (15%). At the same structures, 16 r²SCAN levels differed in VASP by 0.04 eV, and 40 formation energies by 0.07 (root mean squares; 3 and 5% of the gap). From each method's conduction edge, 29 levels lay on average 0.57 eV higher in r²SCAN than in the RPA with G₀W₀'s edge, and 0.40 higher in HSE06 (19 and 14% of G₀W₀'s gap). DD-PBE0's and HISS's differed from the RPA's by 2 and 5% of it (root mean squares), though their gaps are 17% wider. Where the ionised vacancy barely stays at its site, how far it settles depends on the search. ", "lab_check": "We found no measured thermodynamic level or formation energy of this defect in an amorphous film, so those and their trends with composition are unchecked. In crystalline ZnO, each method makes the vacancy deep, with no stable +1 charge, as is observed. Its filled level's depth there was 32% (1.0 eV) less than its absorption peak's energy in HSE06, which misses our bar of 0.8 eV, and 9 to 11% less in DD-PBE0 and HISS. With no bar set, 53 neutral vacancies' filled levels in amorphous InGaZnO₄ were compared with the mean optical depths of states in two sorts of transistor, which were put down to vacancies only by comparison with DFT. On average HSE06's were 17 and 31% too shallow, DD-PBE0's 36 and 13% too deep, and HISS's within 15%. HSE06's gap of amorphous InGaZnO₄ is 21% under measured ones, and DD-PBE0's and HISS's are 8 to 9% over.", "cell": {"atoms": "In36 Ga24 Zn12 O102", "side_Å": 13.03, "film's_density_g/cm³": 6.15}, "site": "cell 4, site 122 (In3Ga), an O that was chosen at random, apart from its cell's others", "that_O_in_the_perfect_film": {"its_metals_(and_how_many_O_each_has)": "Ga at 1.97 Å (5 O), In at 2.12 Å (6 O), In at 2.19 Å (6 O), In at 2.22 Å (6 O)", "Bader_charge_e": -1.29, "electron's_potential_energy_over_the_mean_at_O_eV": 0.03, "atoms_within_3.5_Å_xyz": "O 0.00 0.00 0.00; Ga 1.67 -1.05 0.00; In -0.28 1.18 -1.74; In -1.41 -1.60 -0.51; In -1.38 1.03 1.39; O 0.80 -2.01 -1.40; O -1.99 -0.06 -2.03; O 1.67 -1.62 1.77; O -1.91 2.21 -0.38; O 2.92 0.24 -0.37; O -2.95 -0.32 0.36; O 1.12 2.70 -1.12; O -0.88 -2.82 1.06; O -0.62 0.08 3.09; O -0.21 2.58 2.02; O 2.21 1.15 2.39"}, "cell's_gap_eV": {"r²SCAN": 1.33, "HSE06": 2.38, "DD-PBE0": 3.24, "HISS": 3.36, "HSE06, relaxed": 2.49}, "calculated_static_permittivity_in_the_correction": 14.0, "charges": [{"charge": "+2", "starting_structures": "30, of which 1 went to another place or bonding", "film's_change": {"furthest_move": "O by 0.86 Å", "move_over_0.5_Å": "1 O", "bonds_broken": "1 In–O and 1 Ga–O", "bonds_made": "1 Ga–O"}, "atoms_within_3.5_Å_xyz": "In -0.27 1.20 -1.92; In -1.55 -1.71 -0.52; O 0.69 -1.92 -1.26; Ga 2.01 -1.33 -0.09; In -1.59 1.15 1.51; O 1.40 -1.45 1.60; O -1.69 -0.22 -2.00; O -1.89 2.17 -0.38; O -2.95 -0.26 0.34; O 2.96 0.19 -0.42; O 1.07 2.56 -1.13; O -0.72 0.03 2.99; O -1.06 -2.77 1.12; O -0.16 2.48 1.99; O 2.21 1.02 2.45", "formation_energy_eV": {"r²SCAN": 3.36, "HSE06": 3.53, "DD-PBE0": 4.31, "HISS": 4.7, "HSE06, relaxed": 3.64}, "of_which_the_images'_correction_in_r²SCAN_eV": 0.35, "a_lower_form_one_hop_away": {"hop": "the vacancy moves", "barrier_in_r²SCAN_eV": 0.93, "formation_energy_eV": {"r²SCAN": 2.6, "HSE06": 2.74, "DD-PBE0": 3.51, "HISS": 3.82, "HSE06, relaxed": 2.83}}}, {"charge": "+1", "starting_structures": "4, of which 4 gave electrons to the conduction band", "no_form": "r²SCAN found none here, and the hybrids weren't tried."}, {"charge": "0", "starting_structures": "35, of which 2 gave electrons to the conduction band", "trapped_electrons": {"of_the_highest_filled_level": "In with 5 O has 20% (and gains 0.65 e), In with 5 O has 8% (and gains 0.25 e)", "closest_of_those_metals": "In–In at 3.00 Å, against 3.25 in the perfect film"}, "film's_change": {"furthest_move": "O by 0.87 Å", "move_over_0.5_Å": "1 O", "bonds_broken": "1 In–O", "bonds_made": "1 Ga–O"}, "atoms_within_3.5_Å_xyz": "In -0.29 1.06 -1.55; In -1.40 -1.53 -0.53; In -1.52 1.05 1.46; Ga 2.00 -1.29 -0.13; O 0.79 -1.99 -1.36; O 1.43 -1.47 1.58; O -2.20 -0.06 -2.02; O -2.00 2.20 -0.32; O -2.99 -0.31 0.41; O 3.02 0.19 -0.43; O 1.14 2.66 -1.04; O -0.68 0.01 3.04; O -1.01 -2.79 1.05; O -0.21 2.49 2.03; O 2.21 1.01 2.44", "trapped_electrons'_Kohn–Sham_level_eV": {"r²SCAN": -0.07, "HSE06": -0.44, "DD-PBE0": -1.16, "HISS": -0.77, "HSE06, relaxed": -0.79}, "formation_energy_eV": {"r²SCAN": 3.84, "HSE06": 3.69, "DD-PBE0": 3.77, "HISS": 4.31, "HSE06, relaxed": 3.69}}], "level_(+2/0)_from_the_conduction_edge_eV": {"r²SCAN": 0.24, "HSE06": 0.08, "DD-PBE0": -0.27, "HISS": -0.19, "HSE06, relaxed": 0.02}, "that_level_with_the_lower_forms_one_hop_away_eV": {"r²SCAN": 0.62, "HSE06": 0.47, "DD-PBE0": 0.13, "HISS": 0.24, "HSE06, relaxed": 0.43}, "stable_charge_at_the_conduction_edge,_before_any_hop": {"r²SCAN": "+2", "HSE06": "+2", "DD-PBE0": "0", "HISS": "0", "HSE06, relaxed": "+2"}, "those_methods_agree_on_it": false, "notes": ["At charge 0, in r²SCAN, the highest filled level lies over the conduction edge or within 0.3 eV of it, so in a larger cell the band may take its electrons.", "At charge 0, r²SCAN's search found a way under 0.2 eV high on which it gives electrons to the conduction band.", "In DD-PBE0 and HISS, the other charge is the stable one after that hop."], "note_on_the_runs": "A run of rough relaxations has up to four, with the time of all and the steps of the longest.", "run_times": ["rough r²SCAN relaxations of a search, in our DFT code, 22 runs (173 to 174 atoms): 58 to 449 s each on 8 vCPUs (AMD EPYC).", "relaxations with a learned potential, and not DFT, 2 runs (173 atoms): 7 to 9 s each on one shared H100.", "r²SCAN relaxation and single point, in our DFT code, 4 runs (173 to 174 atoms): 154 to 241 s each on 8 vCPUs (AMD EPYC, Intel Xeon).", "single points in HSE06, DD-PBE0, HISS, with the search for lower states, in our DFT code, 3 runs (173 to 174 atoms): 37 to 47 s each on one H200.", "HSE06 relaxation and single point, in our DFT code, 3 runs (173 to 174 atoms): 21 to 23 s each on one H200.", "rough r²SCAN relaxations of a search, in our DFT code (173 atoms): 495 s on 4 vCPUs (Intel Xeon).", "the molecule O₂ in each method, in our DFT code (2 atoms): 291 s on 8 vCPUs (AMD EPYC).", "r²SCAN force constants by finite differences, in our DFT code (174 atoms): 409 s on 8 vCPUs (Intel Xeon).", "rough r²SCAN relaxations of a search, in our DFT code (174 atoms): 7 s on one H200.", "r²SCAN relaxation and single point, in our DFT code (174 atoms): 12 s on one H200.", "single points in r²SCAN, HSE06, DD-PBE0, HISS, with the search for lower states, in our DFT code (174 atoms): 120 s on one H200.", "single points in HSE06, with the search for lower states, in our DFT code (174 atoms): 36 s on one H200."]}